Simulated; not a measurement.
{"film": "amorphous Ga–Zn oxide (Ga:Zn = 1:1)", "defect": "an oxygen vacancy", "method": "Plane-wave PAW DFT in VASP 6.6.1, with the potentials In_d, Ga_d_GW, Zn, O and H, at 450 eV, in a periodic amorphous cell of about 72 metal atoms, made self-consistent at the one k-point (¼, ¼, ¼). Each run begins with a rough one in PBEsol, which in a charged cell gives a BRMIX warning, as it starts from neutral atoms. Every run is a single point at a structure that r²SCAN relaxed in our DFT code, in a cell that a learned potential had quenched. A defect's structure is a minimum from a search about one site. It needn't be the lowest there, nor its charge the stable one. The cell has one defect for about 100 O, and a uniform background cancels any charge. Its O are matched to the perfect film's by the least movement, which also names any vacant site, and a distance from the defect is from the nearest of that site and its H. r²SCAN and LAK are meta-GGAs, and HSE06 is a screened hybrid. A quadrupole coupling, as NMR sees it, is C_Q = eQV_zz/h, where V_zz is the largest principal value in size of the electric field gradient at the nucleus, with the atoms at rest and no spin. η is that tensor's asymmetry, from 0 to 1, and near 1 the sign of C_Q means little. Q is 2.85783 for ²H, −25.58 for ¹⁷O, 772 for ¹¹⁵In, 107 for ⁷¹Ga and 122 for ⁶⁷Zn, in mb (Pyykkö, Mol. Phys. 116, 1328, 2018), the last good to 8%. The cores are frozen, so their polarisation is left out. The atoms described are any H, any hydroxyl's O, the nearest metal to any H on metal and, where electrons are trapped, the nearby metal or pair of metals whose spheres gain most s electrons in r²SCAN. Beside an H, those must also match the metals that hold the electrons in our DFT code. If that leaves no O or no metal, the most changed one is added, which is that within 4 Å whose 1s level the defect moves most, up or down. In, Ga and Zn count as bonded to O within 2.65, 2.35 and 2.5 Å, and to H within 2.45, 2.2 and 2.25, and H to O within 1.3.", "film's_making": "The film is modelled by 8 cubic, periodic and stoichiometric cells of 162 atoms, with no surface and no hydrogen of their own. A learned potential cooled each from a melt, at 10 K/ps from 1,900 to 700 K, at no pressure. r²SCAN relaxed the cells to zero pressure, though a cube keeps a shear stress of about 1 GPa, and aged them: it put a vacancy (neutral, and +2) or a proton at each O, or a hydride beside each metal atom, relaxed, undid that and relaxed again, and kept any form that was over 0.04 eV lower with no O–O or metal–metal bond. A wider search can still find lower ones. A sputtered or ALD film isn't made so, and its structure may differ.", "known_errors": "Against PySCF's r²SCAN with all electrons in 11 small molecules, the gradients at In, Ga and Zn were on average 10 to 12% too small with the usual potentials, and 2 to 4% with semicore ones, which free the next s and p shells. With either they were about 4% too small at O, and 3% too large at H. In four cells of amorphous InGaZnO₄, semicore potentials raised In's by 10%, Ga's by 9% and Zn's by 4%. No value here is corrected for that. In five defects' cells with the usual potentials, a cutoff of 600 eV or four k-points moved an element's in r²SCAN by under 1% on average. No larger cell was tried, and no second code has repeated a film.", "lab_check": "Against seven measured couplings of Zn, Ga and O in crystalline oxides and hydroxides, r²SCAN's median miss was 20%, which misses our bar of 15%, LAK's 20% and HSE06's 18%. r²SCAN's were 20 to 26% too small at three Ga, 43% at the one Zn, and up to 17% too large at three O. With semicore potentials, which we tried afterwards, its median miss was 18%. We found none at In or H, or in a film.", "series": "Quadrupole couplings: oxygen vacancies in amorphous Ga–Zn oxide (Ga:Zn = 1:1)", "cell": {"name": "cell 7, site 82", "atoms_with_no_defect": "Ga36 Zn36 O90", "side_Å": 12.69, "film's_density_g/cm³": 5.17}, "charge": "+2", "metals_about_the_vacant_site_in_the_perfect_film": "Ga2Zn2", "atoms_within_4_Å_of_the_defect_or_described_below,_by_their_numbers_in_this_cell,_xyz_in_Å": "the vacant site: 0.00 0.00 0.00; O 150: -1.52 0.23 -0.13; Ga 2: -0.87 -1.54 -0.45; Ga 31: -0.67 1.52 -1.15; Zn 42: -0.03 -0.29 2.13; O 118: 0.11 -1.96 1.04; O 82: 0.04 -1.26 -2.00; Zn 52: 1.78 -0.32 -1.89; O 147: 0.92 1.49 -2.09; O 108: 0.87 1.57 2.06; O 146: 2.90 0.61 -0.54; O 107: -0.60 3.04 -0.11; O 77: -1.96 -0.12 2.61; Zn 49: 2.73 1.48 1.32; Zn 71: -3.04 0.77 1.24; Ga 20: -0.24 3.00 1.71; O 132: -2.15 -2.81 -0.76; Zn 55: 2.34 2.54 -1.20; O 95: 1.56 -0.77 3.24; O 144: -1.71 2.19 -2.50; Ga 29: 1.45 -3.15 1.47; Zn 47: -1.14 -1.00 -3.53; O 89: 3.05 -2.28 1.19", "about_this_form": ["A wider search in r²SCAN has since found a lower form at this site and charge."], "nuclei": [{"nucleus": "¹⁷O of atom 150", "is": "the most changed O within 4 Å", "neighbours_(and_how_many_O_each_metal_has)": "Ga at 1.85 Å (4 O), Ga at 1.91 Å (4 O), Zn at 2.11 Å (4 O)", "from_the_defect_Å": 1.55, "in_the_perfect_film": "Ga at 1.83 Å (4 O), Zn at 1.93 Å (4 O), Ga at 2.04 Å (5 O)", "moved_from_there_Å": 1.14, "in_the_perfect_film_in_r²SCAN": {"C_Q_MHz": 4.47, "η": 0.46}, "C_Q_MHz": {"r²SCAN": 4.92, "LAK": 4.63, "HSE06": 5.11}, "η": {"r²SCAN": 0.37, "LAK": 0.38, "HSE06": 0.38}}, {"nucleus": "⁶⁷Zn of atom 71", "is": "the most changed metal within 4 Å", "neighbours": "O at 1.95, 1.99, 2.11 and 2.26 Å; nearest metal Ga at 3.04 Å", "from_the_defect_Å": 3.37, "in_the_perfect_film": "O at 1.93, 2.00, 2.05 and 2.14 Å; nearest metal Zn at 2.99 Å", "moved_from_there_Å": 0.23, "in_the_perfect_film_in_r²SCAN": {"C_Q_MHz": 28.0, "η": 0.19}, "C_Q_MHz": {"r²SCAN": -28.9, "LAK": -29.5, "HSE06": -29.7}, "η": {"r²SCAN": 0.97, "LAK": 0.97, "HSE06": 0.93}}], "other_atoms_within_4_Å": {"columns": "the atom (and its neighbours), its distance from the defect in Å, C_Q in MHz in the perfect film in r²SCAN, the same here in r²SCAN, LAK and HSE06, and η here in r²SCAN", "rows": ["Ga 2 (4 O) 1.82 31.3 12.2 12.3 12.8 0.65", "Ga 31 (4 O, was 5 O) 2.02 -11.8 -13.1 -13.3 -13.9 0.26", "Zn 42 (4 O, was 5 O) 2.15 -18.8 24.9 25.5 25.1 0.28", "O 118 (Ga2Zn) 2.22 4.50 5.30 4.91 5.51 0.91", "O 82 (GaZn2) 2.37 4.43 5.04 4.72 5.16 0.20", "Zn 52 (4 O, was 5 O) 2.61 -20.6 22.2 22.6 22.4 0.44", "O 147 (GaZn3) 2.73 -2.56 -3.81 -3.68 -3.91 0.22", "O 108 (GaZn3) 2.73 -3.52 -2.56 -2.39 -2.72 0.80", "O 146 (GaZn3) 3.01 2.64 2.86 2.70 2.94 0.78", "O 107 (Ga2Zn) 3.10 4.48 4.64 4.29 4.87 0.06", "O 77 (GaZn3) 3.27 2.31 2.09 1.99 2.23 0.54", "Zn 49 (4 O) 3.37 22.7 -20.3 -20.4 -21.0 0.93", "Ga 20 (4 O) 3.46 8.7 9.3 9.4 9.7 0.49", "O 132 (Ga2Zn) 3.62 5.90 5.62 5.16 5.83 0.37", "Zn 55 (4 O) 3.66 38.8 40.2 40.8 40.6 0.28", "O 95 (GaZn3) 3.68 -3.16 -3.21 -3.06 -3.36 0.27", "O 144 (Ga3) 3.74 4.34 4.71 4.43 4.93 0.19", "Ga 29 (4 O) 3.77 15.8 15.0 15.0 15.6 0.77", "Zn 47 (4 O) 3.84 20.5 19.2 19.5 19.9 0.28", "O 89 (Ga2Zn) 3.99 5.68 5.79 5.37 5.99 0.19"]}, "run_times": ["r²SCAN ground state, with core levels and field gradients, in VASP, 2 runs (161 to 162 atoms): 487 to 645 s each on 16 vCPUs (AMD EPYC).", "LAK ground state, with core levels and field gradients, in VASP (161 atoms): 417 s on 16 vCPUs (AMD EPYC).", "HSE06 ground state, with core levels and field gradients, in VASP (161 atoms): 3,855 s on 16 vCPUs (AMD EPYC)."]}